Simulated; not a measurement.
{"formula": "DyOs2Si2", "space_group": "I4/mmm", "property": "orbital make-up of the electronic states", "method": {"name": "r²SCAN, with Löwdin's projections of the states", "program": "our DFT code", "known_error": "In our tests on 61 crystals, our DFT code and VASP agreed within 0.05 eV on a centre and 1 point on a share nine times in ten, but another choice of orbitals often changes a share by 10 to 60% of itself, and typically moves a centre by 0.1 eV, or by 0.3 for an early metal's d and 0.7 for a metal's p."}, "notes": ["Our DFT code projects the states on free atoms' orbitals, made orthogonal by Löwdin's method, and our own script averages over energy, so counts and shares are approximate.", "A shell's centre is the mean energy of the middle 80% of its filled states, over all its element's atoms, and its marks are the means around their 10% and 90% points. Its count includes its share of the bonds, so a formally empty shell has one too.", "Energies are from the Fermi level, and states are counted down to −12 eV, or −17 for Dy 5d and Si 3p. A shell may have gaps between its marks, so its centre is a mean and needn't be a level. Weight in a distant band can pull a mark far out, and the centre too.", "Densities of states are of both spins, and are converged to about 5%, except beside narrow peaks and in dips. Those at the Fermi level are averaged over about 0.1 eV, so beside a steep edge they take in its tail.", "The rest of the states lies in shells that aren't named, such as most elements' outer s, or in no orbital, as between the atoms. Most metals' empty p shells aren't projected on, so their neighbours' counts and shares take in part of that weight.", "The d shell of Dy is wide enough to take in part of the neighbours' states, so its weight in the filled states and at the Fermi level can be too high.", "These states are calculated without spin–orbit coupling, which would split Os 5d.", "The remaining notes are on the crystal's structure and ground state.", "Dy is calculated as trivalent, with its 4f electrons held in the core, so their moment and levels are left out. Its PAW file is pslibrary's, regenerated with an added f projector that was set by agreement with VASP.", "The ground state's values with spin–orbit coupling are our DFT code's without it, plus the changes that VASP finds in r²SCAN, since our DFT code can't add it with our PAW files that hold 4f electrons in the core."], "structure": {"cell": {"a": 4.157, "c": 9.605}, "sites": [["Dy", "2a", 0, 0, 0], ["Os", "4d", 0, 0.5, 0.25], ["Si", "4e", 0, 0, 0.3711]], "relaxed_in": "r²SCAN", "starting_structure": "a calculated one from the Materials Project"}, "values": {"filled_shells": {"Dy 5d": {"electrons_per_atom": 2.1, "centre_eV": -2.93, "lower_mark_eV": -8.0, "upper_mark_eV": -0.3}, "Os 5d": {"electrons_per_atom": 7.3, "centre_eV": -2.7, "lower_mark_eV": -5.6, "upper_mark_eV": -0.7}, "Si 3p": {"electrons_per_atom": 2.8, "centre_eV": -4.02, "lower_mark_eV": -6.8, "upper_mark_eV": -1.5}}, "states_at_the_fermi_level_per_eV_per_atom": 0.51, "mean_states_per_eV_per_atom_in_ranges_from_the_fermi_level": {"−1.5 to 0 eV": 0.74, "−0.3 to 0 eV": 0.68, "0 to 0.3 eV": 0.44, "0 to 1.5 eV": 0.31}, "shares_at_the_fermi_level_percent": {"Os 5d": 55, "Dy 5d": 22, "Si 3p": 11, "the rest": 12}, "states_at_the_fermi_level_per_eV_per_atom_of_its_element": {"Dy 5d": 0.55, "Os 5d": 0.69, "Si 3p": 0.14}}, "ground_state": {"method": "r²SCAN", "program": "our DFT code", "energy_above_hull_meV_per_atom": 0, "magnetic_order_without_4f_moments": "none"}, "notes_on_the_results": {"notes": ["Within 1.5 eV of the Fermi level the density of states, per eV and atom and averaged over about 0.1 eV, is highest (0.95) at −1.30 eV. It stays above half of that from −2.83 to +0.08 eV, which reaches beyond those 1.5 eV. Within 1.5 eV of the Fermi level it is lowest (0.24) at +1.00 eV."]}, "run_times": {"this_property": ["Our DFT code, r²SCAN single point with density of states (5 atoms, 9×9×9 k-mesh, 17×17×17 k-mesh for the density of states): 25 s on 4 vCPUs (AMD EPYC)."]}}